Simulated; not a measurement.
{"formula": "MnF3", "space_group": "Pbam", "property": "Bader charges", "method": {"name": "r²SCAN+U (U = 1.7 eV on Mn), with Bader's analysis of the density", "program": "our DFT code", "known_error": "In our tests on over 100 crystals, our DFT code's and VASP's mean charges of an element differed by 0.01 e in the median, and by about 0.3 e at most, in perchlorates, where our DFT code's match a calculation with all the electrons."}, "notes": ["A Bader charge is not an oxidation state: in a salt it's usually smaller, and in an alloy it also counts how the atoms share the space.", "Our own script averages the atoms' charges, and gives any maximum of the density on a bond between two like atoms of a non-metal or metalloid to those atoms.", "The remaining notes are on the crystal's structure and ground state.", "In our tests on five chlorides and bromides, the gap in r²SCAN with a U was up to 1.5 eV too narrow. We have tested no fluoride, whose gap may be several eV too narrow.", "r²SCAN+U can choose the wrong magnetic order, or give one to a crystal that really has none."], "caution": "The crystal's structure or ground state is in some doubt; see the notes after the results.", "structure": {"cell": {"a": 5.32, "b": 5.488, "c": 3.824}, "sites": [["Mn", "2a", 0, 0, 0], ["F", "2b", 0, 0, 0.5], ["F", "4g", 0.2172, 0.311, 0]], "relaxed_in": "r²SCAN+U (U = 1.7 eV on Mn)", "starting_structure": "a calculated one from the Materials Project"}, "values": {"mean_charges_e": {"Mn": 2.1, "F": -0.7}, "mean_basin_volumes_Å3": {"Mn": 7.5, "F": 14.9}}, "ground_state": {"method": "r²SCAN+U", "program": "our DFT code", "energy_above_hull_meV_per_atom": 13, "magnetic_order": "ferromagnetic"}, "notes_on_the_results": {"notes": ["The basins leave out 6% of the cell, where the density is under 0.001 electrons per bohr³.", "The remaining notes are on the crystal's structure and ground state.", "The crystal lies 13 meV per atom above another structure of this formula, a measured one (COD 2310706) in space group C2/c.", "The gap depends on the magnetic order: on the k-points of the final runs in r²SCAN+U, an order with opposed spins at +10.6 meV per Mn has a gap about 1.4 eV wider than the given order's."]}, "run_times": {"this_property": ["Our DFT code, r²SCAN+U single point with Bader charges (8 atoms, 400 k-points, spin-polarised): 32 s on 4 vCPUs (AMD EPYC)."]}}